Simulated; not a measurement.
{"property": "XPS core-level shifts at a defect", "host": "rutile SnO₂", "formula": "SnO2", "space_group": "P4_2/mnm", "defect": "F on a site of O next to Ga on a site of Sn", "symbol": "F_O–Ga_Sn(0)", "charge": 0, "series": ["Core-level shifts of F in rutile SnO₂", "Core-level shifts of Ga in rutile SnO₂", "Core-level shifts of the host's atoms around a guest on a site of O next to Ga on a site of Sn in rutile SnO₂"], "method": "Every value is calculated by DFT, and not measured, in the plane-wave PAW program VASP 6.6.1. The cell has 120 sites, on a lattice from r²SCAN in our DFT code, with one mean-value k-point, a cutoff of 410 eV, a finer grid for the density than usual and the PAW files F, Ga_d_GW, O and Sn_d. The start is the lowest state of this charge in an earlier search of many sites, shapes and spins, in r²SCAN and HSE06. Its relaxation is in the meta-GGA r²SCAN, as a closed shell. That state's bonds, charges and core levels are used to choose at most three atoms, within 5.5 Å of the defect. On that structure, r²SCAN, the screened hybrid HSE06 and the GGA PBEsol give each one's binding energy as the difference of two total energies (ΔSCF), without and with a whole core hole. Its electron leaves the cell, the valence electrons relax, and the atoms and the other core electrons are held. The hole has no spin, and there is no spin–orbit coupling. Such an energy holds a constant of the PAW file, so only its shift is given, from a reference in the same supercell. Our own code aligns each cell with the perfect one by its far atoms' core levels, and takes out the potential of a charged defect's images, as Kumagai and Oba's point charges (Phys. Rev. B 89, 195205) in the crystal's calculated static permittivity. Bader charges are from critic2, with the smooth valence density summed in the whole density's basins, so they can differ from all-electron ones. The warm-ups start from neutral atoms' density, which in a charged cell draws a harmless warning from VASP's mixer (BRMIX).", "definitions": "A positive shift is to a higher binding energy. It's that between two peaks of one sample, with one Fermi level, in the limit of few defects. A defect that moves the Fermi level also moves all the peaks together, which isn't counted. A charged defect's own potential is counted, with no screening by free carriers or by a nearby defect of the other sign. The initial-state part is from the Kohn–Sham core level in the ground state, and the screening part is the rest, which is negative where the electrons screen the hole better than at the reference. The final state is the one that an SCF with a closed shell reached, and there are no satellites, widths or intensities. Few atoms lie beside a dilute defect, so a shift doesn't show that its peak could be seen. A small v is a vacancy.", "lab_check": "This method missed its lab check, whose mark was a mean miss of 25%. On 36 shifts of a host's atom with one or two known bonds changed, r²SCAN's mean miss was 0.63 eV, or 56% of the measured shifts' mean size (59% in HSE06 and 52% in PBEsol). Of the 34 that were measured at 0.3 eV or more, it gave 33 the right sign and 1 almost no shift, but it gave the smaller shift of Si–H in silicon the wrong sign. All are lines of O, C, Si, Ge or As, so no metal's line was checked, and none was measured at a lone defect in a bulk crystal. They are of the same bond at a surface, at an interface or in a film, where its strain, screening and charge differ. Our shift was too large in 13 of the 14 where our defect was charged (mostly O–H), and too small in 15 of the 22 where it was neutral. On 6 shifts between two forms of a guest, mostly in heavily doped or implanted samples, r²SCAN's mean miss was 2.55 eV (89%), with every sign right. Most of that miss is from two shifts in SiO₂ between forms of opposite charge, which it made about 2.5 times too large.", "known_error": "In our tests in r²SCAN, a cell about twice as large moved 35 shifts at 16 charged defects by a mean 0.02 eV (1.5% of their mean size) and at most 0.08, and 12 shifts at 6 neutral ones by a mean 0.04 eV (6%) and at most 0.15, at a deep defect in silicon. A cutoff of 600 eV with harder PAW files for the light elements moved 20 shifts by a mean 0.01 eV (0.7%). Like atoms' core levels in the perfect cells differ by up to 0.04 eV, and mostly by under 0.01, so a shift of under 0.1 eV means little. Searching 61 defects again, with three times the random moves, found a lower state at 7 of their 183 stable charges (4%).", "lines": [{"line": "F 1s", "atom": "F1", "which": "the defect's own F", "neighbours_in_r²SCAN": "2 Sn at 2.14 to 2.16 Å, 1 Ga at 2.29 Å and 1 O at 2.59 Å", "Bader_charge_in_r²SCAN_e": -0.79, "against": "the line of F_O(+1) in the same crystal", "shift_eV": {"r²SCAN": -0.82, "HSE06": -0.83, "PBEsol": -0.77}, "agreement_between_methods": "The three methods agree on the sign. They span 0.06 eV, or 7% of their mean size.", "parts_in_r²SCAN_eV": {"initial_state": -0.85, "screening": 0.03}, "alignment_and_images_included_in_r²SCAN_eV": -0.42, "reference_sites_in_r²SCAN": [{"neighbours": "3 Sn at 2.20 to 2.21 Å and 1 O at 2.60 Å", "Bader_charge_e": -0.79}]}, {"line": "Ga 2p", "atom": "Ga2", "which": "the defect's own Ga", "neighbours_in_r²SCAN": "5 O at 1.91 to 2.00 Å and 1 F at 2.29 Å", "Bader_charge_in_r²SCAN_e": 2.01, "against": "the line of Ga_Sn(-1) in the same crystal", "shift_eV": {"r²SCAN": 0.71, "HSE06": 0.72, "PBEsol": 0.67}, "agreement_between_methods": "The three methods agree on the sign. They span 0.05 eV, or 7% of their mean size.", "parts_in_r²SCAN_eV": {"initial_state": 0.71, "screening": 0.0}, "alignment_and_images_included_in_r²SCAN_eV": 0.31, "reference_sites_in_r²SCAN": [{"neighbours": "6 O at 2.01 Å", "Bader_charge_e": 2.02}]}, {"line": "O 1s", "atom": "O7", "which": "the O whose bonds the defect changes most, or one of several such, which is on or near a site of its own, 2.0 Å from the nearest part of the defect", "neighbours_in_r²SCAN": "1 Ga at 2.00 Å and 2 Sn at 2.05 to 2.06 Å", "Bader_charge_in_r²SCAN_e": -1.28, "against": "the line of O in the perfect crystal", "shift_eV": {"r²SCAN": -0.4, "HSE06": -0.41, "PBEsol": -0.35}, "agreement_between_methods": "The three methods agree on the sign. They span 0.06 eV, or 16% of their mean size.", "parts_in_r²SCAN_eV": {"initial_state": -0.36, "screening": -0.04}, "alignment_and_images_included_in_r²SCAN_eV": -0.11, "reference_sites_in_r²SCAN": [{"neighbours": "3 Sn at 2.06 to 2.07 Å", "Bader_charge_e": -1.29}]}], "structure_in_r²SCAN": {"shape": "One F lies on a 3-fold site of O, with 2 Sn at 2.14 to 2.16 Å, 1 Ga at 2.29 Å and 1 O at 2.59 Å. One Ga lies on a 6-fold site of Sn, with 5 O at 1.91 to 2.00 Å and 1 F at 2.29 Å. Those two atoms are 2.29 Å apart.", "largest_force_eV_per_Å": 0.04, "triplet_above_the_closed_shell_at_this_structure_and_k_point_eV": 2.58, "nearest_and_most_shifted_atoms": {"columns": "atom, x, y and z (Å from the defect's middle), Bader charge (e), and initial-state shift (eV; F 1s, Ga 2p, O 1s and Sn 3d) from its own site in the perfect crystal, or for one of the defect's own atoms from its reference", "rows": ["F1 0.528 -0.529 0.866 -0.79 -0.85", "Ga2 -0.528 0.529 -0.866 +2.01 +0.71", "O3 -1.365 1.367 -2.366 -1.29 -0.27", "O4 -1.301 1.303 0.779 -1.27 -0.01", "O5 0.980 1.816 -0.749 -1.28 -0.26", "O6 -1.810 -0.984 -0.747 -1.28 -0.27", "O7 0.463 -0.465 -2.295 -1.28 -0.36", "Sn8 2.036 -2.043 0.846 +2.59 +0.30", "Sn9 -0.497 0.498 2.464 +2.59 +0.32", "O10 2.863 -1.031 2.425 -1.29 +0.14", "O11 1.021 -2.875 2.423 -1.29 +0.13", "O12 2.870 -1.036 -0.727 -1.28 +0.09", "O13 1.032 -2.879 -0.728 -1.28 +0.11", "O14 -1.844 -1.025 2.435 -1.29 +0.15", "O15 1.024 1.848 2.436 -1.29 +0.15", "Sn16 -0.421 0.419 -3.927 +2.58 -0.15"]}, "references": {"F_O(+1)": "One F lies on a 3-fold site of O, with 3 Sn at 2.20 to 2.21 Å and 1 O at 2.60 Å.", "Ga_Sn(-1)": "One Ga lies on a 6-fold site of Sn, with 6 O at 2.01 Å."}, "primitive_cell_Å": ["0.0000 0.0000 3.2007", "4.7596 0.0000 0.0000", "0.0000 4.7596 0.0000"], "supercell_matrix": [[-2, 2, -1], [2, -1, -2], [-2, -2, 1]], "nearest_image_Å": 12.4}, "run_times": ["r²SCAN relaxation in VASP, with core levels and a triplet's single point, 3 runs (120 atoms): 471 to 693 s each on 16 vCPUs (AMD EPYC).", "r²SCAN relaxation of the perfect cell in VASP, with core levels (120 atoms): 289 s on 16 vCPUs (AMD EPYC).", "r²SCAN single point in VASP, and its Bader charges in critic2, 4 runs (120 atoms): 287 to 417 s each on 16 vCPUs (AMD EPYC, Intel Xeon).", "r²SCAN single points without a core hole and with each, in VASP, from a semilocal warm-up, 4 runs (120 atoms): 425 to 1,572 s each on 16 vCPUs (AMD EPYC, Intel Xeon).", "HSE06 single point without a core hole, in VASP, from a semilocal warm-up, 4 runs (120 atoms): 719 to 833 s each on 16 vCPUs (AMD EPYC, Intel Xeon).", "HSE06 single point with a core hole, in VASP, from a semilocal warm-up, 6 runs (120 atoms): 551 to 1,138 s each on 16 vCPUs (AMD EPYC, Intel Xeon).", "PBEsol single points without a core hole and with each, in VASP, from a semilocal warm-up, 4 runs (120 atoms): 187 to 536 s each on 16 vCPUs (AMD EPYC, Intel Xeon).", "PBEsol single point without a core hole, in VASP, from a semilocal warm-up (120 atoms): 115 s on 16 vCPUs (AMD EPYC)."]}